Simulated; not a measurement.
{"formula": "Nb2PtSe2S4", "space_group": "C2/m", "property": "relaxed structure and formation energy", "method": {"name": "r²SCAN+rVV10", "program": "dft", "known_error": "On layered crystals in our tests, it missed measured formation enthalpies by 0.08 eV per atom and volumes by 1.9% on average. Its competing phases and elements may have used any of our builds. Put on one zero, their energies agreed within 0.13 meV per atom in nine of ten, but about one magnetic run in fifty ended in another state."}, "notes": ["A learned potential took the relaxation's first steps, and DFT finished it. No distortion of lower symmetry was looked for, except any that an order of spins or orbitals brings, so the crystal may be unstable against one.", "The values with spin–orbit coupling rest on a further run, with no atom moved. All the others leave it out.", "The hull is built from a list of measured and predicted phases of these elements, in the same method. Most of those were relaxed by a learned potential and then loosely by DFT, which in a few left the potential's cell as it was.", "In our tests the cohesive energies of 22 transition metals missed by 0.4 eV per atom on average, and a compound carries its elements' errors in proportion.", "The states at the Fermi level are averaged over about 0.1 eV.", "A label such as S1 counts that element's sites, in the structure's order.", "The formation energy is relative to fcc Pt, bcc Nb, trigonal Se and orthorhombic S₈.", "Our list of phases has no other structure of this formula, so none was compared."], "values": {"formation_energy_eV_per_atom": -0.92, "energy_above_hull_meV_per_atom": 44, "cohesive_energy_eV_per_atom": 5.07, "band_gap_eV": 0.0, "states_at_fermi_level_per_eV_per_atom": 0.16, "unenhanced_sommerfeld_coefficient_mJ_per_K2_per_mol_of_atoms": 0.38, "density_g_per_cm3": 5.97, "volume_Å3_per_atom": 20.63, "magnetic_order": "none", "formation_energy_with_spin_orbit_eV_per_atom": -0.915, "band_gap_with_spin_orbit_eV": 0.0, "states_at_fermi_level_with_spin_orbit_per_eV_per_atom": 0.16, "dimensions_of_bonding": 2, "is_polar": false, "nearest_neighbours_Å": {"Pt–S": 2.33, "Pt–Se": 2.45, "Nb–S": 2.49}, "neighbours": {"Pt": "2 S at 2.33 Å, 2 Se at 2.45 Å and 4 Nb at 3.26 Å [PtS₂Se₂ square, angles 86 to 94°]", "Nb": "5 S (2 at 2.49, 2 at 2.50 and 1 at 2.62 Å), 2 Se at 2.61 Å and 2 Pt at 3.26 Å", "Se": "1 Pt at 2.45 Å and 2 Nb at 2.61 Å", "S1": "1 Pt at 2.33 Å and 2 Nb at 2.50 Å", "S2": "3 Nb (2 at 2.49 and 1 at 2.62 Å)"}, "shortest_distances_of_other_pairs_Å": {"Pt–Pt": 3.32, "Nb–Nb": 3.32}, "lowest_mixture_of_other_formulas": [{"formula": "NbS2", "space_group": "P6_3/mmc", "share_of_atoms": 0.667, "formation_energy_eV_per_atom": -1.225, "structure_is_from": "the Materials Project"}, {"formula": "PtSe2", "space_group": "P-3m1", "share_of_atoms": 0.333, "formation_energy_eV_per_atom": -0.443, "structure_is_from": "the Materials Project"}], "energy_above_that_mixture_meV_per_atom": 44}, "structure": {"cell": {"a": 12.301, "b": 3.322, "c": 10.408, "beta": 119.2}, "sites": [["Pt", "2a", 0, 0, 0], ["Nb", "4i", 0.314, 0, 0.7035], ["Se", "4i", 0.2286, 0, 0.1323], ["S", "4i", 0.0152, 0, 0.2321], ["S", "4i", 0.3389, 0, 0.4675]], "relaxed_in": "r²SCAN+rVV10", "before_relaxation": {"source": "a calculated one from the Open Quantum Materials Database", "space_group": "C2/m", "cell": {"a": 13.2, "b": 3.325, "c": 10.683, "beta": 121.33}, "sites": [["Pt", "2a", 0, 0, 0], ["Nb", "4i", 0.3171, 0, 0.7048], ["Se", "4i", 0.2196, 0, 0.1316], ["S", "4i", 0.0208, 0, 0.2316], ["S", "4i", 0.3316, 0, 0.4678]]}}, "notes_on_the_results": {"notes": ["Through its 2 Se and 2 S, Pt shares edges with 4 Nb. Through its 2 Se and 5 S, Nb shares faces with 2 Nb, and edges with 2 Pt and 2 Nb.", "The strongest bonds, judged by their lengths, form layers, and the shortest contact between those is Se–Se at 3.47 Å.", "No lower state came from starting with parallel spins.", "It has no gap, as the valence and conduction bands overlap, by at least 0.50 eV.", "With spin–orbit coupling it has no gap, as the valence and conduction bands overlap by at least 0.52 eV. Without it there is none, as they overlap by at least 0.50 eV. The two overlaps come from different k-points, so a change in them needn't all be the coupling's."]}, "run_times": {"relaxation_and_ground_state": ["The learned potential PET-MAD, first guess at the structure, which DFT may not use (9 atoms): 14 s on 4 vCPUs (AMD EPYC).", "r²SCAN+rVV10 single point, 2 runs (9 atoms): 12 s (54 k-points, spin-polarised) and 14 s (225 k-points, light settings) on 4 vCPUs (AMD EPYC).", "r²SCAN+rVV10 single point, 2 runs (9 atoms, 225 k-points, spin-polarised, light settings): 9 to 10 s each on 16 vCPUs (AMD EPYC).", "r²SCAN+rVV10 relaxation, 2 runs (9 atoms): 14 s (225 k-points, 8 steps) and 22 s (480 k-points, 5 steps) on 16 vCPUs (AMD EPYC).", "r²SCAN+rVV10 single point with band energies, 3 runs (9 atoms, 240 k-points): from 8 s (bands at 67 k-points) to 24 s (bands at 1,215 k-points) on 16 vCPUs (AMD EPYC), summing to 46 s.", "r²SCAN+rVV10 single point with density of states (9 atoms, 108 k-points, 864-point k-mesh for the density of states): 15 s on 16 vCPUs (AMD EPYC).", "r²SCAN+rVV10+SOC single point with density of states (9 atoms, 108 k-points, 864-point k-mesh for the density of states): 31 s on 16 vCPUs (AMD EPYC).", "r²SCAN+rVV10+SOC single point with band energies (9 atoms, 108 k-points, bands at 11 k-points): 10 s on 16 vCPUs (AMD EPYC).", "Together these used 45 vCPU-minutes."]}}